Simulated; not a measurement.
{"formula": "Li2SrZrCl8", "space_group": "P-1", "property": "relaxed structure and formation energy", "method": {"name": "r²SCAN+rVV10", "program": "dft"}, "notes": ["The hull is built from a list of measured and predicted phases of these elements, in the same method. Most of those were relaxed by a learned potential and then loosely by DFT, which in a few left the potential's cell as it was.", "In our tests the cohesive energies of 22 transition metals missed by 0.4 eV per atom on average, and a compound carries its elements' errors in proportion.", "A label such as Cl1 counts that element's sites, in the structure's order.", "Our list of phases has no other structure of this formula, so none was compared.", "The gap of a halide in r²SCAN+rVV10 is typically 25 to 35% too narrow, by our tests."], "values": {"formation_energy_eV_per_atom": -2.296, "energy_above_hull_meV_per_atom": 63, "cohesive_energy_eV_per_atom": 4.1, "band_gap_eV": 3.5, "gap_is_direct": false, "least_direct_gap_eV": 3.62, "density_g_per_cm3": 2.54, "volume_Å3_per_atom": 25.92, "magnetic_order": "none", "dimensions_of_bonding": 3, "is_polar": false, "nearest_neighbours_Å": {"Li–Cl": 2.32, "Zr–Cl": 2.44, "Sr–Cl": 2.83}, "neighbours": {"Li": "4 Cl at 2.32 to 2.46 Å [LiCl₄, with angles of 97 to 130°]", "Sr": "6 Cl (2 at 2.83, 2 at 2.91 and 2 at 2.98 Å) [SrCl₆ octahedron, angles 73 to 107°]", "Zr": "6 Cl (2 at 2.44, 2 at 2.46 and 2 at 2.53 Å) [ZrCl₆ octahedron]", "Cl1": "1 Zr at 2.46 Å and 1 Sr at 2.91 Å", "Cl2": "1 Li at 2.46 Å, 1 Zr at 2.53 Å and 1 Sr at 2.98 Å", "Cl3": "1 Li at 2.37 Å and 1 Zr at 2.44 Å", "Cl4": "2 Li at 2.32 and 2.33 Å (83° apart) and 1 Sr at 2.83 Å"}, "shortest_distances_of_other_pairs_Å": {"Li–Li": 3.08}, "lowest_mixture_of_other_formulas": [{"formula": "Li2ZrCl6", "space_group": "P-31c", "share_of_atoms": 0.75, "formation_energy_eV_per_atom": -2.168, "structure_is_by_analogy": true}, {"formula": "SrCl2", "space_group": "Pnma", "share_of_atoms": 0.25, "formation_energy_eV_per_atom": -2.932, "structure_is_by_analogy": true}], "energy_above_that_mixture_meV_per_atom": 63}, "structure": {"cell": {"a": 6.272, "b": 6.487, "c": 8.269, "alpha": 70.07, "beta": 89.78, "gamma": 80.09}, "sites": [["Li", "2i", 0.4662, 0.3487, 0.1839], ["Sr", "1a", 0, 0, 0], ["Zr", "1b", 0, 0, 0.5], ["Cl", "2i", 0.1294, 0.2225, 0.655], ["Cl", "2i", 0.0982, 0.2611, 0.2158], ["Cl", "2i", 0.3586, 0.7651, 0.5388], ["Cl", "2i", 0.4191, 0.7335, 0.0595]], "relaxed_in": "r²SCAN+rVV10", "before_relaxation": {"source": "a calculated one from the Alexandria database", "space_group": "P-1", "cell": {"a": 6.537, "b": 6.946, "c": 8.414, "alpha": 70.82, "beta": 88.91, "gamma": 79.96}, "sites": [["Li", "2i", 0.4674, 0.3583, 0.183], ["Sr", "1a", 0, 0, 0], ["Zr", "1b", 0, 0, 0.5], ["Cl", "2i", 0.1276, 0.2053, 0.657], ["Cl", "2i", 0.1311, 0.2206, 0.2246], ["Cl", "2i", 0.3358, 0.7595, 0.5556], ["Cl", "2i", 0.3887, 0.7221, 0.0515]]}}, "notes_on_the_results": {"notes": ["DFT reaches this structure both by itself and after a learned potential has taken the relaxation's first steps. No distortion of lower symmetry was looked for, except any that an order of spins or orbitals brings, so the crystal may be unstable against one.", "Through its 4 Cl, Li shares an edge with 1 Li, and corners with 3 Sr and 2 Zr. Through its 6 Cl, Sr shares edges with 2 Zr, and corners with 6 Li. Through its 6 Cl, Zr shares edges with 2 Sr, and corners with 4 Li.", "The formation energy is relative to bcc Li, fcc Sr (ferromagnetic in r²SCAN+rVV10, unlike the real metal; the moments lower that metal by about 8 meV per Sr atom), ω-Zr (lower in r²SCAN+rVV10 than its usual form) and Cl₂ molecules.", "The SrCl₂ in the mixture lies 9 meV per atom below a measured form, which is in space group Fm-3m (COD 1541509).", "No moments survive from a start with parallel spins.", "The band gap is indirect, from Γ to the zone-boundary point k = (0, 0.5, 0). The least direct gap lies at Γ. Here k is in the reciprocal axes of the conventional cell."], "on_the_method": {"known_error": "On compounds with a large volume per atom in our tests, it missed measured formation enthalpies by 0.06 eV per atom and volumes by 1.7% on average. Its competing phases and elements may have used any of our builds. Put on one zero, their energies agreed within 0.13 meV per atom in nine of ten, but about one magnetic run in fifty ended in another state."}}, "run_times": {"relaxation_and_ground_state": ["The learned potential PET-MAD, first guess at the structure, which DFT may not use (12 atoms): 12 s on 4 vCPUs (AMD EPYC).", "r²SCAN+rVV10 single point, 3 runs (12 atoms): from 9 s (36 k-points, spin-polarised) to 13 s (144 k-points) on 16 vCPUs (Intel Xeon), summing to 32 s.", "r²SCAN+rVV10 relaxation, 3 runs (12 atoms): from 7 s (36 k-points, 6 steps) to 10 s (18 k-points, 6 steps) on 16 vCPUs (Intel Xeon), summing to 24 s.", "r²SCAN+rVV10 single point with band energies, 2 runs (12 atoms, 40 k-points): 8 s (bands at 29 k-points) and 11 s (bands at 100 k-points) on 16 vCPUs (Intel Xeon).", "Together these used 21 vCPU-minutes."]}}